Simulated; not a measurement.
{"formula": "Ba2NiO4", "space_group": "I4/mmm", "property": "magnetic moments under pressure", "method": {"name": "r²SCAN+U (U = 2.4 eV on Ni), from cells of slightly less and more volume with the shape and atoms relaxed, at 0 K", "program": "dft", "known_error": "In our tests of r²SCAN on three strongly magnetic metals, the net moment's fall with pressure was within 12% of the measured one in two of them, but three times too small in YFe₂, and in 29 crystals whose d ln m/d ln V was 1 or more, another meta-GGA found no magnetic order in half, and typically differed by a factor of two in the rest."}, "notes": ["The remaining notes are on the crystal's structure and ground state.", "r²SCAN+U can choose the wrong magnetic order, or give one to a crystal that really has none."], "caution": "The crystal's structure or ground state is in some doubt; see the notes after the results.", "values": {"log_moment_slope_with_log_volume": 1.51, "hydrostatic_bulk_modulus_GPa": 93.6}, "structure": {"cell": {"a": 3.988, "c": 13.015}, "sites": [["Ba", "4e", 0, 0, 0.3586], ["Ni", "2a", 0, 0, 0], ["O", "4c", 0, 0.5, 0], ["O", "4e", 0, 0, 0.1478]], "relaxed_in": "r²SCAN+U (U = 2.4 eV on Ni)", "starting_structure": "a calculated one from the Alexandria database"}, "ground_state": {"method": "r²SCAN+U", "program": "dft", "energy_above_hull_meV_per_atom": 64, "magnetic_order": "ferrimagnetic"}, "notes_on_the_results": {"notes": ["With 2% less and more volume (steps of 0.02 in ln V), and the shape and atoms relaxed, in the same magnetic order, the pressure changes by +1.98 and −1.76 GPa, which is a bulk modulus of 93.6 GPa. Each 1% of volume changes a by 0.31% and c by 0.39%.", "The integral of the spin density's size, which is 0.32 μB per atom, changes by −3.06% when squeezed and by +2.99% when stretched, so d ln m/d ln V is 1.51.", "The remaining notes are on the crystal's structure and ground state.", "The crystal comes out as a metal with its U, which suits insulators: a U favours moments, and an order of charges or orbitals that would open a gap can be missed."]}, "run_times": {"this_property": ["r²SCAN+U relaxation in a fixed cell, 5 runs (7 atoms, 972 k-points, spin-polarised): from 11 s (1 step) to 25 s (3 steps) on 16 vCPUs (AMD EPYC), summing to 82 s."]}}